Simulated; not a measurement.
{"property": "hyperfine couplings of a paramagnetic defect, as ESR and ENDOR would see them", "host": "α-Al₂O₃", "formula": "Al2O3", "defect": "a vacancy of Al", "symbol": "v_Al", "charge": 1, "spin_S": "1", "method": "Every coupling is calculated by DFT, and not measured, in the plane-wave PAW program VASP 6.6.1 (a patched build), with the tensors as in Szász, Hornos, Marsman and Gali (Phys. Rev. B 88, 075202). Each is under its method's name: the screened hybrid HSE06; DD-PBE0, an unscreened hybrid with a share of 1/ε∞ = 0.322 of exact exchange (with ε∞ from r²SCAN in our DFT code); the meta-GGA r²SCAN; or the GGA PBEsol. With less exact exchange a trapped carrier tends to spread further. The cell has 190 sites, on r²SCAN's lattice from our DFT code, with the Γ point alone, a cutoff of 400 eV and the PAW files Al_GW and O. The starting structure and the spin came from an earlier search over sites, shapes and spins, in r²SCAN and HSE06 in our DFT code. HSE06 relaxed it at that spin, aiming at forces under 0.05 eV/Å. Each method was then made self-consistent at that one structure and spin, from HSE06's orbitals. The contact term includes VASP's perturbative term for the core's polarisation at O, which VASP finds with a GGA's potential in every method. It leaves out the frozen core's polarisation at Al. No zero-field splitting is given, since this method can't give one for spins on heavier atoms or on separate anions. The calculation is scalar-relativistic, with no spin–orbit coupling, and so has no g shift and no orbital term. It has no vibrations either. Nuclear spins, moments and abundances are from EasySpin's table, after Stone (IAEA INDC(NDS)-0658 and 0650).", "lab_check": "For nuclei other than transition-metal guests' own, the method passed its check against 73 measured couplings of 45 centres: HSE06's median error in a coupling's size was 7%, with 65 within 30%. DD-PBE0's was 7%, r²SCAN's 10% and PBEsol's 19%. HSE06's median error in 16 measured quadrupole couplings' sizes was 8%, and 58 of 71 centres had the point group of their source's model. Signs weren't checked, and many of the measured values were read from abstracts or from others' tables. Another 8 measured centres have no finished calculation.", "known_error": "In tests in HSE06 on a few centres, the largest coupling of the atom with the most spin changed by up to 7% in a cell twice as large (5 centres, in SiC, AlN, Si₃N₄ and HfO₂), by up to 3% with a higher cutoff and finer grids (9 centres), and by under 1% when relaxed further (10). In the first two of those tests, weaker couplings changed by up to 11% and 6%. All of those were at the Γ point. For five more centres in smaller cells of InGaZnO₄, In₂O₃ and ZnO, three of them at a mean-value point, the higher cutoff and finer grids changed none by over 4%. In narrower gaps the spin reaches further, and the errors are larger: for Se⁺ in Si, in PBEsol, 512 sites on a mesh changed the nearest Si's coupling by about 20%, and a weaker one by over a factor of two. Each PAW file was tested on a few small radicals or free ions, against all-electron X2C in PySCF in the same functional, with the coupling's operator by our own code. Each isotope below has VASP's error in a for the worst test with s-like spin, and for the worst with pure p or d spin, whose a comes from polarisation alone, where there was such a test. Those errors are percentages of the all-electron HSE06 value, and a positive one lies on the side away from zero. With p or d spin, much of r²SCAN's and PBEsol's difference from HSE06 in a is this error in the core's treatment, so b and the atoms' spins compare the functionals more fairly. The field gradients weren't tested in that way. Quadrupole couplings of B, Zn, Ga, Ge and In may be somewhat off. Searching 61 defects again, with three times the random moves, found a lower state at 7 of their 183 stable charges (4%).", "definitions": "Couplings are for H = S·A·I, with the state's whole spin S, and include the sign of the isotope's magnetic moment. The isotropic part a is the contact term. The axial part b is half of the dipolar principal value of largest size, so an axial tensor has a + 2b along its axis and a − b across it. At g = 2, 28.0 MHz splits a line by 1 mT. Vzz is the electric field gradient's principal value of largest size, and η is |Vxx − Vyy|/|Vzz|. In the methods other than HSE06, b and Vzz are from the principal values whose axes lie nearest to HSE06's. An atom's spin is the net spin, in electrons, of all the space that is nearer to it than to any other atom, so a vacancy's is shared among its neighbours. The parts by angular momentum are those within its PAW sphere, which misses much of a diffuse orbital and can take in some of a neighbour's. Places are in Å from the defect's middle. They and the axes are in the Cartesian frame of the primitive cell below. A small v is a vacancy.", "notes": ["The search left doubts about this state, such as whether the rearranged host holds its carrier as much as the defect does, or whether it's the lowest.", "Another state, with S = 2, was relaxed too, and in HSE06 lies 0.10 eV above this one.", "The quadrupole coupling of Al may be somewhat too small, through its PAW file."], "structure_in_HSE06": {"in_words": "A 6-fold site of Al is empty. Of the host's other atoms, these have drawn together: O–O from 2.73 to 1.48 Å. Of the host's other atoms, these have drawn apart: O–Al from 1.97 to 2.94 Å.", "atoms_as_element_x_y_z_spin": ["O 1.45 0.40 0.23 0.03", "O 1.03 1.17 -0.97 0.00", "O -1.49 0.01 -1.41 0.02", "O -1.06 -1.56 0.85 0.78", "O -0.82 1.70 0.90 0.79", "O 0.76 -1.38 -1.49 0.01", "Al -0.04 -0.13 -2.55 0.00"]}, "spin_on_all_atoms_by_element": {"HSE06": {"Al": -0.03, "O": 2.03}, "DD-PBE0": {"Al": -0.03, "O": 2.03}, "r²SCAN": {"Al": -0.03, "O": 2.03}, "PBEsol": {"Al": -0.01, "O": 2.01}}, "isotopes": {"¹⁷O": {"I": "5/2", "γ/2π_MHz/T": -5.774, "Q_barn": -0.0256, "natural_abundance_percent": 0.038, "tests_on_radicals": {"with s-like spin": {"all_electron_a_in_HSE06_MHz": -275, "VASP's_error_percent": {"HSE06": 3, "r²SCAN": 15, "PBEsol": 6}}, "with pure p spin": {"all_electron_a_in_HSE06_MHz": -58.8, "VASP's_error_percent": {"HSE06": 5, "r²SCAN": 69, "PBEsol": 19}}, "VASP's_error_in_b_in_HSE06_percent": 2}}, "²⁷Al": {"I": "5/2", "γ/2π_MHz/T": 11.103, "Q_barn": 0.1466, "natural_abundance_percent": 100.0, "tests_on_radicals": {"with s-like spin": {"all_electron_a_in_HSE06_MHz": 640, "VASP's_error_percent": {"HSE06": -1, "r²SCAN": -5, "PBEsol": 0}}, "with pure p spin": {"all_electron_a_in_HSE06_MHz": -118, "VASP's_error_percent": {"HSE06": 4, "r²SCAN": 11, "PBEsol": -4}}, "VASP's_error_in_b_in_HSE06_percent": 0}}}, "about_the_shells": "No symmetry was imposed on the runs. The approximate point group has those of the crystal's operations that keep the nearby atoms within 0.07 Å (0.2 Å in a flexible network, if its bonds match), and the main spins and their couplings within 15%, in HSE06 or on a mesh if one was run. Spins and tensors are averaged over it, since the supercell and its k-point often have less symmetry than the defect. Where they split like nuclei by more than that, the group found is too low. A shell is the nuclei of one element that lie about as far from the defect's middle and whose principal values match within about 5% of the largest, by symmetry or by chance. Its values are their mean, and its place, neighbours and axis are those of one of them. Only the defect's own atoms, those with the most spin and the most strongly coupled are given, and none that lies nearly as close to the defect's image in the next cell. The values are for one frozen structure, whose spin can be gathered on fewer atoms than ESR finds. A real centre that hops or tunnels between like distortions shows their average, and one on another of the host's sites may differ.", "approximate_point_group": "C1", "shells": [{"nucleus": "¹⁷O", "count": 2, "role": "the one with the most spin in HSE06", "place_Å": "-0.82 1.70 0.90", "neighbours": "3 Al at 1.87 to 1.93 Å", "spin_on_each_atom": {"HSE06": 0.786, "DD-PBE0": 0.822, "r²SCAN": 0.705, "PBEsol": 0.585}, "spin_in_its_sphere_in_HSE06": {"s": 0.012, "p": 0.645}, "isotropic_a_MHz": {"HSE06": -25.4, "DD-PBE0": -28.5, "r²SCAN": -45.8, "PBEsol": -13.4}, "core's_part_of_a_in_HSE06_MHz": 51.3, "axial_b_MHz": {"HSE06": -61.3, "DD-PBE0": -63.7, "r²SCAN": -55.6, "PBEsol": -45.3}, "principal_values_in_HSE06_MHz": [-148, 35.9, 35.7], "axis_of_b_in_HSE06": "-0.42 0.91 -0.04", "quadrupole_coupling_eQVzz/h_MHz": {"HSE06": -13.2, "DD-PBE0": -13.9, "r²SCAN": -11.5, "PBEsol": -8.64}, "η_in_HSE06": 0.22}, {"nucleus": "¹⁷O", "count": 1, "place_Å": "-3.07 -2.63 0.84", "from_the_nearest_atom_with_the_most_spin_Å": 2.28, "neighbours": "4 Al at 1.86 to 2.07 Å", "spin_on_each_atom": {"HSE06": 0.149, "DD-PBE0": 0.135, "r²SCAN": 0.155, "PBEsol": 0.163}, "spin_in_its_sphere_in_HSE06": {"s": 0.006, "p": 0.131}, "isotropic_a_MHz": {"HSE06": -18.2, "DD-PBE0": -19.4, "r²SCAN": -20.3, "PBEsol": -12.6}, "core's_part_of_a_in_HSE06_MHz": 10.6, "axial_b_MHz": {"HSE06": -12.9, "DD-PBE0": -11.9, "r²SCAN": -13.4, "PBEsol": -13.3}, "principal_values_in_HSE06_MHz": [-44.1, -5.31, -5.19], "axis_of_b_in_HSE06": "0.89 0.45 0.11", "quadrupole_coupling_eQVzz/h_MHz": {"HSE06": 3.49, "DD-PBE0": 3.37, "r²SCAN": 3.4, "PBEsol": 3.36}, "η_in_HSE06": 0.76}, {"nucleus": "¹⁷O", "count": 1, "place_Å": "-0.76 4.00 0.87", "from_the_nearest_atom_with_the_most_spin_Å": 2.3, "neighbours": "4 Al at 1.86 to 1.99 Å", "spin_on_each_atom": {"HSE06": 0.122, "DD-PBE0": 0.111, "r²SCAN": 0.128, "PBEsol": 0.131}, "spin_in_its_sphere_in_HSE06": {"s": 0.004, "p": 0.108}, "isotropic_a_MHz": {"HSE06": -13.7, "DD-PBE0": -14.9, "r²SCAN": -15.3, "PBEsol": -8.85}, "core's_part_of_a_in_HSE06_MHz": 8.8, "axial_b_MHz": {"HSE06": -10.8, "DD-PBE0": -9.94, "r²SCAN": -11.2, "PBEsol": -10.9}, "principal_values_in_HSE06_MHz": [-35.4, -2.97, -2.89], "axis_of_b_in_HSE06": "0.06 0.99 -0.14", "quadrupole_coupling_eQVzz/h_MHz": {"HSE06": 3.03, "DD-PBE0": 2.93, "r²SCAN": 2.93, "PBEsol": 2.85}, "η_in_HSE06": 0.64}, {"nucleus": "²⁷Al", "count": 1, "place_Å": "-2.42 -1.37 2.20", "from_the_nearest_atom_with_the_most_spin_Å": 1.93, "neighbours": "6 O at 1.82 to 1.98 Å", "spin_on_each_atom": {"HSE06": -0.006, "DD-PBE0": -0.007, "r²SCAN": -0.006, "PBEsol": -0.003}, "spin_in_its_sphere_in_HSE06": {"s": -0.003, "p": -0.004, "d": -0.001}, "isotropic_a_MHz": {"HSE06": -12.5, "DD-PBE0": -12.8, "r²SCAN": -10.9, "PBEsol": -9.45}, "axial_b_MHz": {"HSE06": 0.65, "DD-PBE0": 0.69, "r²SCAN": 0.54, "PBEsol": 0.44}, "principal_values_in_HSE06_MHz": [-13.3, -13.0, -11.2], "axis_of_b_in_HSE06": "0.80 0.24 -0.56", "quadrupole_coupling_eQVzz/h_MHz": {"HSE06": 3.19, "DD-PBE0": 3.2, "r²SCAN": 3.12, "PBEsol": 3.28}, "η_in_HSE06": 0.88}, {"nucleus": "²⁷Al", "count": 1, "place_Å": "-0.01 2.81 2.27", "from_the_nearest_atom_with_the_most_spin_Å": 1.93, "neighbours": "6 O at 1.81 to 2.00 Å", "spin_on_each_atom": {"HSE06": -0.007, "DD-PBE0": -0.007, "r²SCAN": -0.006, "PBEsol": -0.004}, "spin_in_its_sphere_in_HSE06": {"s": -0.002, "p": -0.004, "d": -0.001}, "isotropic_a_MHz": {"HSE06": -10.8, "DD-PBE0": -11.1, "r²SCAN": -9.46, "PBEsol": -8.18}, "axial_b_MHz": {"HSE06": 0.61, "DD-PBE0": 0.66, "r²SCAN": 0.49, "PBEsol": 0.39}, "principal_values_in_HSE06_MHz": [-11.4, -11.4, -9.58], "axis_of_b_in_HSE06": "0.34 0.77 0.55", "quadrupole_coupling_eQVzz/h_MHz": {"HSE06": 4.34, "DD-PBE0": 4.37, "r²SCAN": 4.2, "PBEsol": 4.32}, "η_in_HSE06": 0.82}, {"nucleus": "²⁷Al", "count": 2, "place_Å": "-2.47 1.37 1.73", "from_the_nearest_atom_with_the_most_spin_Å": 1.87, "neighbours": "6 O at 1.84 to 2.01 Å", "spin_on_each_atom": {"HSE06": -0.004, "DD-PBE0": -0.004, "r²SCAN": -0.005, "PBEsol": -0.003}, "spin_in_its_sphere_in_HSE06": {"s": -0.002, "p": -0.004}, "isotropic_a_MHz": {"HSE06": -9.84, "DD-PBE0": -10.1, "r²SCAN": -9.62, "PBEsol": -8.11}, "axial_b_MHz": {"HSE06": 0.66, "DD-PBE0": 0.68, "r²SCAN": 0.53, "PBEsol": 0.47}, "principal_values_in_HSE06_MHz": [-10.7, -10.3, -8.52], "axis_of_b_in_HSE06": "0.90 0.12 -0.42", "quadrupole_coupling_eQVzz/h_MHz": {"HSE06": -2.25, "DD-PBE0": -2.35, "r²SCAN": -1.97, "PBEsol": -1.88}, "η_in_HSE06": 0.48}, {"nucleus": "¹⁷O", "count": 1, "place_Å": "1.45 0.40 0.23", "from_the_nearest_atom_with_the_most_spin_Å": 2.7, "neighbours": "1 O at 1.48 Å and 2 Al at 1.99 to 2.10 Å", "spin_on_each_atom": {"HSE06": 0.033, "DD-PBE0": 0.025, "r²SCAN": 0.063, "PBEsol": 0.097}, "spin_in_its_sphere_in_HSE06": {"s": 0.001, "p": 0.031}, "isotropic_a_MHz": {"HSE06": -4.3, "DD-PBE0": -4.05, "r²SCAN": -6.83, "PBEsol": -5.58}, "core's_part_of_a_in_HSE06_MHz": 2.64, "axial_b_MHz": {"HSE06": -3.11, "DD-PBE0": -2.42, "r²SCAN": -5.67, "PBEsol": -8.12}, "principal_values_in_HSE06_MHz": [-10.5, -1.37, -1.01], "axis_of_b_in_HSE06": "0.93 -0.02 -0.36", "quadrupole_coupling_eQVzz/h_MHz": {"HSE06": -20.8, "DD-PBE0": -21.1, "r²SCAN": -20.4, "PBEsol": -19.3}, "η_in_HSE06": 0.22}, {"nucleus": "²⁷Al", "count": 1, "place_Å": "0.04 2.78 -0.42", "from_the_nearest_atom_with_the_most_spin_Å": 1.91, "neighbours": "6 O at 1.84 to 1.96 Å", "spin_on_each_atom": {"HSE06": -0.005, "DD-PBE0": -0.006, "r²SCAN": -0.005, "PBEsol": -0.003}, "spin_in_its_sphere_in_HSE06": {"s": -0.002, "p": -0.003, "d": -0.001}, "isotropic_a_MHz": {"HSE06": -9.63, "DD-PBE0": -9.76, "r²SCAN": -9.1, "PBEsol": -8.0}, "axial_b_MHz": {"HSE06": 0.7, "DD-PBE0": 0.74, "r²SCAN": 0.56, "PBEsol": 0.49}, "principal_values_in_HSE06_MHz": [-10.4, -10.3, -8.23], "axis_of_b_in_HSE06": "-0.41 -0.59 0.69", "quadrupole_coupling_eQVzz/h_MHz": {"HSE06": 6.55, "DD-PBE0": 6.46, "r²SCAN": 6.58, "PBEsol": 7.03}, "η_in_HSE06": 0.31}], "agreement_between_methods": {"about": "Each is against HSE06. The overlap is 1 − Σ|s − s′|/Σ(|s| + |s′|) over all atoms, and is 1 where their spins are the same. The counts and the mean are over the shells above that have a principal value of 5 MHz or more in HSE06, and the mean is of the changes' sizes, in the principal value whose axis lies nearest to that of HSE06's largest.", "DD-PBE0": {"overlap_of_the_atoms'_spins": 0.97, "shells_with_the_same_sign_of_a": "8 of 8", "same_strongest_shell": true, "mean_change_in_the_largest_principal_value_percent": 4}, "r²SCAN": {"overlap_of_the_atoms'_spins": 0.92, "shells_with_the_same_sign_of_a": "8 of 8", "same_strongest_shell": true, "mean_change_in_the_largest_principal_value_percent": 16}, "PBEsol": {"overlap_of_the_atoms'_spins": 0.8, "shells_with_the_same_sign_of_a": "8 of 8", "same_strongest_shell": true, "mean_change_in_the_largest_principal_value_percent": 31}}, "host_crystal": {"space_group": "R-3c", "primitive_cell_Å": ["-4.7596 0.0000 0.0000", "2.3798 -4.1219 0.0000", "-2.3798 1.3740 4.3321"], "supercell_matrix": [[-2, -3, -1], [0, 2, -1], [3, 0, -1]], "nearest_image_Å": 12.7}, "run_times": ["a rough start in PBEsol or PBEsol+U, an HSE06 relaxation, and the couplings in HSE06 and then in the three other methods, in VASP (189 atoms): 3,781 s on 16 vCPUs (AMD EPYC).", "a rough start in PBEsol or PBEsol+U and an HSE06 relaxation of the other state, in VASP (189 atoms): 895 s on 16 vCPUs (AMD EPYC)."]}